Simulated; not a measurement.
{"material": "amorphous SiO₂/largely crystalline HfO₂ with an oxide layer of 75% Zr and 25% Sc", "family": "dipole layers between amorphous silica and largely crystalline hafnia", "design": {"dopant": "Zr", "codopant": "Sc", "share": 25}, "added_cations_1e14_per_cm2": {"Sc": 1.81, "Zr": 5.44}, "method": "Learned potentials made this structure. NEP89 quenched the two films, and PET-MAD relaxed them, and then, with every mass set to 25 u, melted the middle of the stack at 5000 K, held it at 3200 K for 4.5 ps, cooled it to 1400 K in 9 ps and then to 100 K, and relaxed it. r²SCAN at 500 eV (PAW, Γ point, dipole correction) then relaxed it for up to 12 steps, towards 0.12 eV/Å. Atoms tagged 0 stayed where the potentials put them, and those tagged 2 moved as one body. The undoped stacks' and crystalline oxides' values were calculated beforehand in the DFT code, with the same PAW files. A threshold shift is the vacuum step of a blank, which is the same stack with a layer of HfO₂, less this stack's.", "check_against_measurements": "This method missed its check: for six elements, differences between mean shifts were 0.32 V off, where 0.25 was allowed and predicting no change gives 0.44. That supports a large change's direction, and not its size. The other quantities are unchecked. Measured with Sc alone, in other stacks: −0.05 V for a whole film of its oxide, with fixed charge taken out (Adachi et al., ECS Transactions 11(4), 157, 2007). No measured shift was compared for Zr.", "limits": "There is no silicon channel, gate metal or fixed charge, and the layer was put at the interface by hand. The potentials have no explicit long-range electrostatics. PET-MAD's energies favour large dipoles more than r²SCAN's do, so it probably exaggerates differences between layers. The slab's free faces can set its gap. The melt's height is fixed by an assumed volume for each oxide, which the added thickness mostly repeats.", "note": "This is one small glass. Its step scatters from glass to glass by 0.6 to 1.2 V, depending on the layer, so only the mean of many is a prediction. A state's shares are as the DFT code divides it among the atoms, and another division would give other shares.", "zero_of_the_shifts": "The blank only adds HfO₂ to HfO₂, which should shift nothing, yet its vacuum step lies 0.26 ± 0.05 V from that of the stack with no layer, for an unknown cause. So the zero of these shifts is unsure by about that much, and those from the blank were mostly more negative than the measured ones. This layer's mean shift is negative from the blank and positive from the stack with no layer, so the calculation doesn't show which way it moves a threshold.", "threshold_shift_of_all_cells_V": {"mean": -0.095, "standard_error": 0.066, "cells": 127, "mean_from_the_stack_with_no_layer": 0.167}, "r2SCAN": {"vacuum_step_hafnia_less_silica_eV": -2.501, "slab_gap_eV": 3.601, "highest_filled_state_shares": {"O": 0.96, "Si": 0.04, "Hf": 0.0, "Zr": 0.01, "Sc": 0.0}, "lowest_empty_state_shares": {"O": 0.31, "Si": 0.0, "Hf": 0.11, "Zr": 0.08, "Sc": 0.5}, "threshold_shift_V": 0.115, "largest_force_left_eV_per_angstrom": 0.082, "dopants": {"Sc": {"effective_coordination_number": 5.51, "oxygen_bond_angstrom": 2.137, "share_of_its_oxygens_on_Si": 0.08, "share_of_its_oxygens_on_Hf": 0.92}, "Zr": {"effective_coordination_number": 5.11, "oxygen_bond_angstrom": 2.068, "share_of_its_oxygens_on_Si": 0.42, "share_of_its_oxygens_on_Hf": 0.61}}, "Si_O_Si_bridges": 41, "oxygens_on_one_Si": 14, "O_O_bonds": 0}, "structure_from_the_learned_potentials": {"cell_angstrom": [10.5, 10.5, 29.0], "elements": "O Si Si Si O O O Si O O O Si Si O Si O Si Si Si O Si O O Si O O O Si Si O O O O O Si O O Si O O Si O O O O Si O O Si O O O O Si O Si O O O Si Si O O Si O O O O O O O O Hf O O Hf O O O O Hf O O Hf Hf O Hf O O O Hf O Hf O O O O O Hf O Hf O O O Hf O O Hf O O Hf Hf O O Hf O O O O Hf Hf O O O O Hf O Hf O O Hf O O O Hf O O O Hf O Hf O O Hf Zr O O O O Zr Zr Sc O O O O Sc O O O Zr Zr O O O O Zr", "tags": "11100011111001000110111001011001110001011000001100101011000001110010000121212211121221122211111221212111221211112122221122111122221211222222112111111111111111111111111", "positions_angstrom": [[5.041, 2.928, 12.26], [3.661, 3.142, 11.44], [6.365, 7.429, 9.211], [1.159, 3.825, 6.008], [6.919, 7.622, 6.023], [6.469, 1.469, 6.245], [10.226, 4.233, 9.972], [9.105, 3.599, 10.926], [7.583, 2.257, 13.33], [7.726, 0.365, 11.278], [9.834, 10.353, 18.181], [8.874, 3.632, 6.333], [10.361, 4.846, 8.508], [5.737, 0.122, 13.886], [3.841, 4.795, 5.811], [1.033, 4.197, 7.594], [7.846, 0.888, 6.922], [8.243, 1.112, 9.971], [4.577, 9.884, 10.036], [4.77, 3.497, 5.412], [7.289, 6.054, 11.866], [9.837, 1.008, 9.878], [3.668, 9.684, 11.387], [8.081, 8.376, 6.907], [1.217, 0.791, 8.244], [8.371, 4.758, 11.819], [1.856, 8.238, 7.425], [2.166, 10.086, 15.006], [0.479, 10.493, 9.442], [8.982, 2.022, 6.626], [10.392, 9.069, 8.877], [6.007, 5.654, 12.728], [5.45, 8.515, 9.951], [8.29, 6.973, 12.752], [2.26, 1.358, 7.142], [3.602, 4.779, 7.41], [3.718, 9.927, 8.635], [9.182, 2.328, 13.405], [2.317, 4.683, 5.219], [7.971, 2.735, 10.178], [2.453, 0.166, 11.83], [7.567, 8.204, 8.466], [1.594, 2.268, 5.993], [10.159, 4.002, 5.381], [4.715, 6.122, 5.49], [6.066, 3.047, 6.295], [2.798, 4.348, 12.109], [5.342, 0.747, 10.37], [0.318, 7.854, 7.9], [0.245, 6.421, 8.674], [1.28, 10.224, 10.813], [8.157, 9.908, 6.366], [2.016, 5.302, 16.609], [4.162, 3.597, 8.353], [9.917, 2.745, 12.034], [2.21, 4.875, 13.511], [7.372, 3.883, 5.771], [3.384, 2.216, 7.954], [7.768, 0.681, 8.508], [3.17, 9.232, 7.258], [5.41, 7.195, 6.5], [3.965, 3.732, 9.94], [6.952, 6.432, 10.34], [9.823, 0.31, 15.433], [5.585, 6.609, 8.014], [2.811, 0.039, 6.365], [2.803, 1.743, 11.548], [9.612, 7.793, 6.78], [8.996, 4.578, 7.656], [4.389, 8.449, 6.568], [5.712, 3.369, 7.867], [5.003, 0.196, 17.294], [4.195, 0.048, 23.352], [4.492, 7.168, 17.981], [5.667, 0.05, 21.968], [5.927, 1.852, 18.282], [2.902, 8.806, 23.725], [8.187, 7.048, 21.773], [7.022, 1.836, 16.383], [1.94, 7.339, 18.018], [0.501, 1.653, 18.28], [8.191, 3.549, 21.774], [1.798, 5.36, 19.837], [4.195, 3.549, 23.355], [6.779, 5.302, 22.259], [7.161, 10.485, 18.264], [0.662, 5.424, 18.148], [5.662, 7.05, 21.965], [0.096, 1.799, 23.776], [0.096, 8.8, 23.778], [8.485, 0.039, 19.711], [5.056, 5.701, 16.199], [8.476, 3.709, 19.667], [7.058, 1.884, 20.045], [4.293, 8.967, 19.682], [2.942, 0.05, 21.767], [5.343, 8.798, 23.78], [9.595, 8.736, 20.038], [9.447, 3.549, 23.356], [7.038, 8.732, 20.091], [1.529, 5.304, 22.253], [9.76, 3.894, 17.756], [2.142, 10.34, 13.393], [1.806, 8.758, 20.176], [1.532, 1.801, 22.252], [0.411, 7.052, 21.962], [6.368, 8.585, 16.279], [6.782, 1.799, 22.26], [4.33, 5.326, 19.699], [1.809, 0.005, 18.198], [6.395, 0.006, 15.69], [8.454, 7.019, 19.702], [5.667, 3.55, 21.968], [7.179, 3.738, 18.06], [1.531, 8.802, 22.251], [0.416, 0.051, 21.962], [0.094, 5.301, 23.778], [5.34, 5.3, 23.781], [7.184, 7.015, 18.07], [5.67, 5.307, 18.205], [9.445, 7.05, 23.355], [8.193, 0.043, 21.775], [7.048, 5.32, 20.08], [2.6, 1.005, 15.697], [4.62, 3.488, 17.896], [3.107, 0.137, 19.716], [2.94, 3.552, 21.771], [9.45, 0.047, 23.354], [8.153, 5.302, 23.729], [8.156, 1.802, 23.73], [0.555, 8.823, 18.594], [2.9, 5.305, 23.724], [7.284, 4.651, 15.242], [9.555, 1.915, 19.654], [6.78, 8.8, 22.258], [2.935, 7.059, 21.769], [0.414, 3.552, 21.963], [2.903, 1.802, 23.724], [4.192, 7.051, 23.353], [5.344, 1.799, 23.781], [3.212, 7.078, 19.638], [0.864, 5.752, 13.304], [8.153, 8.799, 23.731], [5.444, 4.742, 14.424], [9.45, 5.643, 13.764], [1.889, 3.118, 17.928], [8.486, 9.892, 15.676], [4.619, 3.092, 15.085], [4.362, 1.656, 19.622], [5.842, 8.844, 18.326], [2.9, 2.953, 15.982], [3.205, 3.469, 19.565], [9.853, 7.198, 17.973], [9.329, 6.625, 15.4], [9.645, 5.359, 19.817], [0.607, 9.821, 15.556], [8.306, 7.856, 16.419], [9.499, 3.589, 14.445], [3.413, 5.753, 14.27], [1.751, 1.757, 20.124], [6.161, 1.198, 12.257], [3.275, 6.815, 16.163], [9.941, 1.65, 16.402], [1.882, 3.59, 14.449], [2.934, 8.71, 15.462], [9.794, 0.941, 13.946], [8.373, 3.323, 16.242]]}, "structure_after_r2SCAN": {"cell_angstrom": [10.5, 10.5, 29.0], "elements": "O Si Si Si O O O Si O O O Si Si O Si O Si Si Si O Si O O Si O O O Si Si O O O O O Si O O Si O O Si O O O O Si O O Si O O O O Si O Si O O O Si Si O O Si O O O O O O O O Hf O O Hf O O O O Hf O O Hf Hf O Hf O O O Hf O Hf O O O O O Hf O Hf O O O Hf O O Hf O O Hf Hf O O Hf O O O O Hf Hf O O O O Hf O Hf O O Hf O O O Hf O O O Hf O Hf O O Hf Zr O O O O Zr Zr Sc O O O O Sc O O O Zr Zr O O O O Zr", "tags": "11100011111001000110111001011001110001011000001100101011000001110010000121212211121221122211111221212111221211112122221122111122221211222222112111111111111111111111111", "positions_angstrom": [[5.037, 3.022, 12.308], [3.66, 3.146, 11.433], [6.364, 7.432, 9.194], [1.159, 3.825, 6.008], [6.919, 7.622, 6.023], [6.469, 1.469, 6.245], [10.157, 4.261, 9.979], [9.025, 3.615, 10.906], [7.609, 2.116, 13.429], [7.723, 0.351, 11.273], [9.639, 10.458, 18.052], [8.874, 3.632, 6.333], [10.361, 4.846, 8.508], [5.6, 0.122, 13.731], [3.841, 4.795, 5.811], [1.033, 4.197, 7.594], [7.846, 0.888, 6.922], [8.246, 1.096, 9.964], [4.567, 9.862, 10.026], [4.77, 3.497, 5.412], [7.188, 6.064, 11.835], [9.834, 1.024, 9.871], [3.651, 9.651, 11.362], [8.081, 8.376, 6.907], [1.217, 0.791, 8.244], [8.245, 4.729, 11.826], [1.856, 8.238, 7.425], [2.064, 10.066, 14.944], [0.469, 10.497, 9.425], [8.982, 2.022, 6.626], [10.392, 9.069, 8.877], [5.837, 5.722, 12.596], [5.464, 8.514, 9.959], [8.162, 6.955, 12.782], [2.26, 1.358, 7.142], [3.602, 4.779, 7.41], [3.718, 9.927, 8.635], [9.21, 2.272, 13.363], [2.317, 4.683, 5.219], [7.904, 2.707, 10.194], [2.452, 0.143, 11.809], [7.567, 8.204, 8.466], [1.594, 2.268, 5.993], [10.159, 4.002, 5.381], [4.715, 6.122, 5.49], [6.066, 3.047, 6.295], [2.718, 4.331, 12.017], [5.321, 0.74, 10.365], [0.318, 7.854, 7.9], [0.245, 6.421, 8.674], [1.276, 10.249, 10.79], [8.157, 9.908, 6.366], [1.877, 5.306, 16.493], [4.162, 3.597, 8.353], [9.865, 2.752, 11.982], [2.076, 4.858, 13.393], [7.372, 3.883, 5.771], [3.384, 2.216, 7.954], [7.768, 0.681, 8.508], [3.17, 9.232, 7.258], [5.41, 7.195, 6.5], [4.001, 3.71, 9.944], [6.986, 6.427, 10.29], [9.735, 0.261, 15.306], [5.585, 6.609, 8.014], [2.811, 0.039, 6.365], [2.864, 1.717, 11.587], [9.612, 7.793, 6.78], [8.996, 4.578, 7.656], [4.389, 8.449, 6.568], [5.712, 3.369, 7.867], [4.86, 0.219, 17.082], [3.932, 0.108, 23.164], [4.307, 7.175, 17.815], [5.404, 0.109, 21.779], [5.719, 1.894, 18.082], [2.639, 8.866, 23.536], [7.924, 7.108, 21.584], [6.863, 1.852, 16.249], [1.726, 7.404, 17.819], [0.269, 1.759, 18.137], [7.928, 3.608, 21.585], [1.536, 5.433, 19.628], [3.932, 3.609, 23.166], [6.516, 5.362, 22.07], [6.99, 10.495, 18.073], [0.426, 5.529, 17.938], [5.399, 7.11, 21.776], [-0.167, 1.858, 23.587], [-0.168, 8.86, 23.589], [8.27, 0.103, 19.535], [4.965, 5.699, 16.026], [8.256, 3.769, 19.482], [6.808, 1.94, 19.846], [4.048, 9.024, 19.446], [2.679, 0.11, 21.578], [5.08, 8.858, 23.592], [9.368, 8.806, 19.855], [9.184, 3.608, 23.167], [6.781, 8.766, 19.908], [1.266, 5.363, 22.064], [9.635, 3.858, 17.609], [2.064, 10.268, 13.336], [1.562, 8.816, 19.99], [1.269, 1.861, 22.063], [0.148, 7.112, 21.774], [6.208, 8.604, 16.091], [6.519, 1.859, 22.072], [4.081, 5.379, 19.532], [1.597, 0.083, 18.021], [6.298, 0.02, 15.522], [8.229, 7.103, 19.521], [5.404, 3.61, 21.779], [7.011, 3.805, 17.848], [1.268, 8.861, 22.062], [0.153, 0.111, 21.773], [-0.17, 5.36, 23.589], [5.077, 5.36, 23.592], [6.994, 7.049, 17.88], [5.476, 5.347, 18.058], [9.182, 7.11, 23.166], [7.93, 0.103, 21.586], [6.8, 5.371, 19.897], [2.47, 0.999, 15.592], [4.441, 3.541, 17.756], [2.866, 0.184, 19.538], [2.677, 3.611, 21.582], [9.187, 0.107, 23.165], [7.89, 5.362, 23.54], [7.893, 1.861, 23.541], [0.348, 8.91, 18.39], [2.637, 5.365, 23.535], [7.182, 4.604, 14.951], [9.314, 1.987, 19.525], [6.517, 8.86, 22.069], [2.672, 7.119, 21.58], [0.151, 3.612, 21.774], [2.64, 1.862, 23.535], [3.929, 7.111, 23.164], [5.08, 1.859, 23.592], [2.977, 7.129, 19.44], [0.736, 5.737, 13.188], [7.89, 8.859, 23.542], [5.301, 4.695, 14.238], [9.336, 5.592, 13.708], [1.762, 3.09, 17.762], [8.383, 9.852, 15.491], [4.513, 3.072, 15.023], [4.129, 1.679, 19.401], [5.625, 8.895, 18.114], [2.769, 2.946, 15.863], [2.997, 3.514, 19.382], [9.629, 7.296, 17.808], [9.234, 6.406, 15.45], [9.396, 5.43, 19.603], [0.508, 9.766, 15.529], [8.121, 7.787, 16.227], [9.492, 3.556, 14.379], [3.271, 5.733, 14.15], [1.504, 1.814, 19.962], [6.148, 1.228, 12.194], [3.15, 6.796, 16.0], [9.748, 1.625, 16.238], [1.757, 3.57, 14.322], [2.858, 8.71, 15.388], [9.884, 0.881, 13.82], [8.215, 3.309, 16.053]]}, "run_times": ["melt and quench of 2 cells with the learned potential PET-MAD, 64 runs (167 atoms): 2,352 to 5,204 s each on 4 vCPUs (AMD EPYC, Intel Xeon).", "r²SCAN relaxation, 128 runs (167 atoms): 99 to 1,208 s each on 16 vCPUs (AMD EPYC, Intel Xeon).", "HSE06 single point, 4 runs (167 atoms): 460 to 646 s each on 16 vCPUs (AMD EPYC)."]}